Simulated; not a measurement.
{"kind": "the pinning of a ferroelectric domain wall by a point defect", "material": "HfO₂", "phase": "the polar orthorhombic phase (Pca2₁), with its long axis a, its polar and spacer layers of oxygen stacked along b, and its polar axis c. Its non-polar parent is taken as the cubic fluorite", "condition": "on its own relaxed lattice", "wall": "180° wall on (010), with the tetragonal pattern reversed and the polar layers in register, which is locally Pbca", "domains": "B is A under the operation (a,b,−c) about a cation's site of the cubic fluorite. The tetragonal pattern is the oxygen columns' alternating shift along a.", "route": "As the wall moves, the threefold oxygens pass through the cations' plane, into the next tetrahedron along c. A layer that is half switched shears towards the monoclinic phase, and isn't counted as a form of this wall.", "defect": "Si in place of Hf, neutral", "site": "at (0, 0, 0) of the non-polar parent's cell", "method": "Plane-wave PAW DFT at 0 K, with no applied field and no zero-point energy, in our DFT code, whose builds are named with the runs below. The main method is r²SCAN+rVV10, on whose forces the structures were relaxed. The periodic cell has 168 sites and two walls, and is 35 Å long. Its vectors are held at the clean cell's, midway through a step. The defect repeats every 7.3 Å along the wall, one to 53 Å², and every energy is for that area. One wall was put at 4 places, 5.0 Å apart. At each, the defect began on its own site, wherever the switching had carried that, and its diffusion wasn't searched. Deep in a domain the defect lies 11.3 Å or more from either wall. Each time DFT relaxed it, the learned potential PET-MAD then relaxed 11 shaken copies, and DFT tried the lowest other forms that it found, and those from the wall's other places, if any. PET-MAD also relaxed up to 8 starts each time with one nearby oxygen moved by about 1 Å. DFT tried up to three low forms from those, and any like forms from the other places, short of a hop, which lowered none of the structures. A wall's stated distance leaves out any slide or lean of under a fifth of a step. At its lowest place, the host's moves and any empty site count from a clean cell whose wall lies only about there, which can shift them by 0.1 Å or more. A climbing elastic band joins each place to the next. It began on the clean wall's path, and on another too where PET-MAD found a lower one from other orders of the moving rows. The values in r²SCAN, PBEsol, LDA and HSE06 are single points on the main method's structures, stretched to each one's own lattice, which tend to agree better than separate relaxations would. Our DFT code's energies are on a shifted 2×2×1 k-mesh, at a cutoff of 540 eV (510 in HSE06). Its search for lower electronic states was on for each of those points, which were closed shells, without spin.", "numerical_checks": "For 55 cases in AlN, GaN and ZnO, a cell of 1.5 or 2 times the area, with longer columns, changed 54 bindings by 0.012 eV on average (7% of their mean size, and 0.15 eV at most, though some under 0.04 eV rose by half or more), and one by 0.22 eV, or 46% (GaN's N vacancy with a charge of +3, which took another form in the wider cell). But the barrier through the defect, less the clean wall's, fell in 46 of the 47 that have one, on average by about 100% of its mean size, and in nine enough to change its sign. For three defects in PbTiO₃, at 2.25 times the area, those two changes were 27% and 87%. For six at HfO₂'s Pbca wall, at twice the area, they were 7% and 104%, and for a charged vacancy the second changed sign. At another of HfO₂'s (010) walls three bindings fell by 8 to 38%, most for a charged vacancy that had held the wall partway through a step. So barriers, and such bindings, hold only for the cell that is named. Other walls of fluorites, and the niobates, hadn't been compared so. In 16 cases VASP's bindings on the same structures differed by 4% on average. Three times as many shaken copies changed none of 15 defects in AlN, HfO₂ and PbTiO₃ by over 1 meV, but shakes can miss a lower form altogether. Only fluorites can have had such starts, and the method says if they did. ", "series": ["The 180° wall on (010), with the tetragonal pattern reversed and the polar layers in register, which is locally Pbca, moving so that the threefold oxygens pass through the cations' plane, into the next tetrahedron along c, in HfO₂, on its own relaxed lattice, with a defect at (0, 0, 0) of the non-polar parent's cell, in a supercell of 168 sites, changing the defect", "The 180° wall on (010), with the tetragonal pattern reversed and the polar layers in register, which is locally Pbca, moving so that the threefold oxygens pass through the cations' plane, into the next tetrahedron along c, in HfO₂, with Si in place of Hf, neutral, at (0, 0, 0) of the non-polar parent's cell, changing the biaxial strain", "The 180° wall on (010), with the tetragonal pattern reversed and the polar layers in register, which is locally Pbca, moving so that the threefold oxygens pass through the cations' plane, into the next tetrahedron along c, in HfO₂, with Si in place of Hf, neutral, at (0, 0, 0) of the non-polar parent's cell, changing the cell's width", "The 180° wall on (010), with the tetragonal pattern reversed and the polar layers in register, which is locally Pbca, moving so that the threefold oxygens pass through the cations' plane, into the next tetrahedron along c, with Si in place of a cation, neutral, at (0, 0, 0) of the non-polar parent's cell, in a supercell of 168 sites, changing the crystal"], "lab_check": "No measured wall energy, barrier or binding energy was found for HfO₂ or ZrO₂, so these values are unchecked. Of the first twelve 180° walls calculated in Hf₀.₅Zr₀.₅O₂, the main method's lowest is the one that is locally Pbca, which is the one that has been imaged (PMC8814215). That is a weak test, since earlier calculations agree. A preprint's line scans find more La at two of HfO₂'s walls than in the domains (arXiv:2603.15041), and our mark, set beforehand, was that La paired with a vacancy binds by over 0.05 eV at more than half of the walls. It does so at four of the six that were calculated, one of them by only 0.07 eV, and the other two give no binding, since the vacancy hops. That too is weak, as it tests only a sign, and our rule for telling a hop was settled after those runs.", "frame": "The wall lies in the xy plane, with the domain A above it and B below, and a step moves it upwards, so that B grows. From the non-polar parent, A's cations are shifted against its anions towards +x, and B's towards −x, and at a 90° wall both towards +z as well. A row is a line of atoms along x.", "meanings": "The binding energy is how far the lowest of the wall's places lies below the defect deep in the domain that it prefers. It's about zero or negative for a defect that repels the wall. The highest climb is the largest rise from any place to a later one as the wall passes, where steps beyond those calculated are taken to have the clean barrier.", "binding_energy_eV": {"r²SCAN+rVV10": 0.01, "r²SCAN": 0.009, "PBEsol": 0.01, "LDA": 0.011, "HSE06": 0.007}, "energy_deep_in_B_less_that_deep_in_A_eV": {"r²SCAN+rVV10": 0.0, "r²SCAN": 0.001, "PBEsol": 0.0, "LDA": 0.0, "HSE06": 0.001}, "clean_wall's_barrier_eV": {"r²SCAN+rVV10": 0.826, "r²SCAN": 0.856, "PBEsol": 0.806, "LDA": 0.84, "HSE06": 0.93}, "barrier_of_the_step_through_the_defect_upwards_and_downwards_eV": {"r²SCAN+rVV10": [0.864, 0.434], "r²SCAN": [0.883, 0.439], "PBEsol": [0.793, 0.413], "LDA": [0.789, 0.428], "HSE06": [0.916, 0.461]}, "highest_climb_to_pass_the_defect_upwards_and_downwards_eV": {"r²SCAN+rVV10": [1.219, 1.229], "r²SCAN": [1.261, 1.27], "PBEsol": [1.151, 1.161], "LDA": [1.164, 1.175], "HSE06": [1.343, 1.349]}, "agreement": "Every method puts the defect's binding energy to the wall within 0.02 of zero. The methods agree on the sign of the barrier of the step through the defect, as the mean of its two directions, less the clean wall's, and span 27% of the largest value. The methods agree on the sign of the highest climb to pass the defect, in the harder direction, less the clean wall's barrier, and span 20% of the largest value.", "as_the_wall_passes": {"states": ["defect deep in A", "wall 8.8 Å below the defect", "top of band 1", "wall 3.8 Å below the defect", "top of band 2", "wall 1.2 Å above the defect", "top of band 3", "wall 6.3 Å above the defect", "defect deep in B"], "energies_eV": {"r²SCAN+rVV10": [0.0, 0.003, 0.949, 0.016, 0.88, 0.446, 1.219, -0.01, 0.0], "r²SCAN": [0.0, 0.003, 0.981, 0.016, 0.899, 0.46, 1.261, -0.009, 0.001], "PBEsol": [0.0, 0.003, 0.919, 0.014, 0.807, 0.394, 1.151, -0.01, 0.0], "LDA": [0.0, 0.003, 0.951, 0.014, 0.803, 0.374, 1.164, -0.011, 0.0], "HSE06": [0.0, 0.003, 1.058, 0.016, 0.932, 0.471, 1.343, -0.007, 0.001]}}, "in_r²SCAN+rVV10": {"clean_wall_energy_mJ_per_m2": -39, "single_domain": {"lattice_Å": {"a": 5.231, "b": 5.018, "c": 5.043}, "change_of_polarisation_as_the_wall_passes_by_Berry_phases_µC_per_cm2": 136.1}, "deep_in_A": {"Si in place of Hf": {"distances_to_the_nearest_counter_ions_Å": [1.68, 1.72, 1.8, 1.81, 1.91, 2.85, 2.9, 3.12], "Bader_charge": 3.27}, "furthest_move_of_a_host_atom": "O, by 0.36 Å"}, "deep_in_B": {"Si in place of Hf": {"distances_to_the_nearest_counter_ions_Å": [1.68, 1.72, 1.8, 1.81, 1.91, 2.86, 2.9, 3.12], "Bader_charge": 3.27}, "furthest_move_of_a_host_atom": "O, by 0.36 Å"}, "at_the_lowest_of_the_wall's_places": {"Si in place of Hf": {"distances_to_the_nearest_counter_ions_Å": [1.68, 1.72, 1.81, 1.81, 1.9, 2.87, 2.89, 3.12], "Bader_charge": 3.27}, "furthest_move_of_a_host_atom": "O, by 0.36 Å"}}, "from_the_last_filled_level_to_the_first_empty_one_on_the_k-mesh_deep_in_A_deep_in_B_and_at_the_lowest_place_eV": {"r²SCAN+rVV10": [4.9, 4.9, 4.94], "HSE06": [6.03, 6.03, 6.08], "with_the_walls_and_no_defect": {"r²SCAN+rVV10": 5.1, "HSE06": 6.25}}, "structure_in_r²SCAN+rVV10": {"about": "The atoms within 3.9 Å of the defect at the lowest of the wall's places, in Å from it.", "atoms": ["Si 0.000 0.000 0.000", "O 1.476 0.366 -0.719", "O -0.847 -0.909 -1.187", "O -0.900 1.467 -0.550", "O 0.600 -1.344 1.051", "O 0.615 1.041 1.465", "O -1.896 1.115 1.849", "O -1.888 -1.710 1.368", "Hf 2.027 2.233 0.354", "O 1.583 -2.266 -1.443", "Hf 1.912 -0.422 2.570", "Hf 2.208 -0.490 -2.434", "Hf -0.337 2.486 -2.330", "Hf -0.307 -2.729 -2.283", "O 0.928 1.113 -3.328", "Hf -2.971 2.098 0.354", "O 1.502 3.027 -1.408", "Hf -0.574 2.535 2.609", "Hf -2.863 -0.423 -2.314", "O -3.652 0.395 -0.660", "O 3.198 0.967 1.676", "Hf -0.574 -2.665 2.602", "O -1.592 0.939 -3.289", "Hf 2.072 -3.133 0.354", "O 3.207 -1.603 1.201", "O -1.152 -3.571 -0.673"]}, "run_times": ["r²SCAN+rVV10 relaxation of the unit cell in our DFT code, with starts or steps proposed by the learned potential PET-MAD, and its Berry phases (12 atoms): 73 s on 8 vCPUs (AMD EPYC).", "r²SCAN+rVV10 relaxations and elastic bands of a clean wall in our DFT code, with starts or steps proposed by the learned potential PET-MAD (84 atoms): 2,595 s on 8 vCPUs (AMD EPYC).", "r²SCAN+rVV10 single points in our DFT code, with a search for lower electronic states, 3 runs (84 to 168 atoms): 558 to 2,314 s each on 8 vCPUs (AMD EPYC).", "r²SCAN+rVV10 relaxations and elastic bands of the clean wall in the defect's cell, in our DFT code, with starts or steps proposed by the learned potential PET-MAD (168 atoms): 2,444 s on 16 vCPUs (AMD EPYC).", "r²SCAN+rVV10 relaxations of the defect with the wall at one place, in our DFT code, with starts or steps proposed by the learned potential PET-MAD, 6 runs (168 atoms): 315 to 466 s each on 8 vCPUs (AMD EPYC).", "r²SCAN+rVV10 relaxations in our DFT code, where the defect's forms at the wall's places differed, from each other's (168 atoms): 1,312 s on 8 vCPUs (AMD EPYC).", "a search by the learned potential PET-MAD for forms of the defect with one anion moved far, and r²SCAN+rVV10 relaxations in our DFT code of any low ones, 6 runs (168 atoms): 78 to 186 s each on 16 vCPUs (AMD EPYC, Intel Xeon).", "r²SCAN+rVV10 elastic bands of one step of the wall, in our DFT code, with starts or steps proposed by the learned potential PET-MAD, 3 runs (168 atoms): 1,728 to 2,573 s each on 8 vCPUs (AMD EPYC).", "r²SCAN relaxation of the unit cell in our DFT code, with starts or steps proposed by the learned potential PET-MAD, and its Berry phases (12 atoms): 61 s on 8 vCPUs (AMD EPYC).", "r²SCAN single points in our DFT code, with a search for lower electronic states, 2 runs (168 atoms): 1,211 to 2,249 s each on 8 vCPUs (AMD EPYC).", "PBEsol relaxation of the unit cell in our DFT code, with starts or steps proposed by the learned potential PET-MAD, and its Berry phases (12 atoms): 63 s on 8 vCPUs (AMD EPYC).", "PBEsol single points in our DFT code, with a search for lower electronic states, 2 runs (168 atoms): 417 to 537 s each on 8 vCPUs (AMD EPYC).", "LDA relaxation of the unit cell in our DFT code, with starts or steps proposed by the learned potential PET-MAD, and its Berry phases (12 atoms): 55 s on 8 vCPUs (AMD EPYC).", "LDA single points in our DFT code, with a search for lower electronic states, 2 runs (168 atoms): 275 to 517 s each on 8 vCPUs (AMD EPYC).", "HSE06 relaxation of the unit cell in our DFT code, with starts or steps proposed by the learned potential PET-MAD (12 atoms): 63 s on 8 vCPUs (AMD EPYC).", "HSE06 single points in our DFT code, with a search for lower electronic states, 2 runs (168 atoms): 107 to 188 s each on one H200."]}